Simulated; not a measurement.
{"formula": "CsNaAu", "space_group": "I4/mmm", "property": "Mössbauer parameters", "of": {"nucleus": "197Au"}, "method": {"name": "r²SCAN", "program": "dft", "known_error": "Those of linear gold(I) were 11 to 38% too small, and those of square-planar gold(III) up to 1.9 mm/s off, most of all where the measured one is near zero."}, "notes": ["Spin–orbit coupling is left out, which can move the gradients at and beside Au. In our tests it moved some heavy elements' by next to nothing, and Bi's in Bi₂Se₃ by over half.", "The line was fitted to shifts from −1.47 to +2.45 mm/s, so one outside that range may be further off."], "values": {"sites": {"Au": {"isomer_shift_mm_per_s": null, "quadrupole_splitting_mm_per_s": -0.35, "Vzz_1e21_V_per_m2": -3.33, "asymmetry": 0, "Vzz_axis": "along c (towards a neighbouring Au)"}}}, "structure": {"cell": {"a": 5.272, "c": 16.39}, "sites": [["Cs", "4e", 0, 0, 0.1838], ["Na", "4c", 0, 0.5, 0], ["Au", "4e", 0, 0, 0.4124]], "relaxed_in": "r²SCAN", "starting_structure": "a calculated one from the Alexandria database"}, "ground_state": {"method": "r²SCAN", "program": "dft", "energy_above_hull_meV_per_atom": 15, "magnetic_order": "none"}, "notes_on_the_results": {"notes": ["The parameters are for atoms at rest. Velocities are for the γ ray of 77.3 keV. The splitting has the sign of eQVzz, for the ground level's tabulated quadrupole moment Q of +547 mb (Stone, IAEA, INDC(NDS)-0833, 2021).", "At Au the isomer shift comes out as +6.36 mm/s.", "By Löwdin's projections in the DFT code, Au's d orbitals hold 9.85 electrons, and dxy + dx²−y² − (dxz + dyz)/2 − dz² is +0.02, with z along the axis of Vzz. These counts move charge from anions to cations, so they compare only between sites with like neighbours, and to about 0.03 electron. A positive imbalance makes Vzz more positive, but uneven p orbitals, which aren't counted, often outweigh it.", "The isomer shift is against a source in Pt, from the density at the nucleus by a straight line that is fitted to the measured shifts of 12 sites. It misses those by nearly a fifth of their range, so the shift isn't given as a value."]}, "run_times": {"this_property": ["r²SCAN single point with electric field gradients (6 atoms, 1,728 k-points): 70 s on 4 vCPUs (Intel Xeon).", "r²SCAN single point with electric field gradients on a coarser k-mesh as a check (6 atoms, 800 k-points): 26 s on 4 vCPUs (Intel Xeon).", "r²SCAN single point (6 atoms, 392 k-points): 8 s on 4 vCPUs (AMD EPYC).", "Together these used 6.9 vCPU-minutes."]}}